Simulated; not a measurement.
{"formula": "CaCu2O3", "space_group": "Pmmn", "property": "infrared spectrum", "method": {"name": "PBEsol+U (U = 7 eV on Cu), from the harmonic vibrations at Γ and the Born charges", "program": "our DFT code", "known_error": "In our tests of r²SCAN on 200 measured infrared and Raman lines of 41 crystals, half of the frequencies were within 1.6% and nine in ten within 7%, soft ones worst, but no intensity was compared with a measurement; none of those tests was in PBEsol+U."}, "notes": ["By symmetry, the optical modes are 6Ag + 2B1g + 4B2g + 6B3g, seen in Raman spectra alone; 5B1u + 5B2u + 3B3u, seen in infrared spectra alone; and 2Au, seen in neither.", "The magnetic order has less symmetry than the atoms, and the modes are averaged over its domains, so any splitting that it causes is left out.", "The lines are at their harmonic, transverse frequencies. Stability away from Γ wasn't calculated. Only some are described one by one, mostly the strongest. Intensities are areas, averaged over directions and for a mole of the formula as it's written. A relative one has the largest as 100, and is null where symmetry forbids the line. Brackets give the direction of the field that is absorbed. Only the main shares of the kinetic energy are given. A line with no motion named may still stretch bonds.", "The remaining notes are on the crystal's structure and ground state.", "r²SCAN can choose the wrong magnetic order, or give one to a crystal that really has none."], "caution": "The crystal's structure or ground state is in some doubt; see the notes after the results.", "values": {"infrared_active_lines": 13, "strongest_line_cm-1": 376, "its_intensity_km_per_mol": 1425, "total_intensity_km_per_mol": 3332, "highest_polar_longitudinal_frequency_cm-1": 647, "lines": [{"frequency_cm-1": 79, "symmetry": "Ag", "relative_intensity": null, "raman_active": true, "kinetic_energy": "Cu 60%, Ca 24%, O 16%"}, {"frequency_cm-1": 200, "symmetry": "B2u (∥ b)", "relative_intensity": 5, "raman_active": false, "kinetic_energy": "Ca 61%, Cu 25%"}, {"frequency_cm-1": 290, "symmetry": "B2u (∥ b)", "relative_intensity": 12, "raman_active": false, "kinetic_energy": "O 77%, Ca 18%"}, {"frequency_cm-1": 291, "symmetry": "B1u (∥ c)", "relative_intensity": 20, "raman_active": false, "kinetic_energy": "O 82%"}, {"frequency_cm-1": 376, "symmetry": "B3u (∥ a)", "relative_intensity": 100, "raman_active": false, "kinetic_energy": "O 82%, Cu 16%", "motion": "stretches Cu–O"}, {"frequency_cm-1": 390, "symmetry": "B1u (∥ c)", "relative_intensity": 16, "raman_active": false, "kinetic_energy": "O 85%"}, {"frequency_cm-1": 510, "symmetry": "B3u (∥ a)", "relative_intensity": 15, "raman_active": false, "kinetic_energy": "O 81%, Ca 19%"}, {"frequency_cm-1": 512, "symmetry": "B2u (∥ b)", "relative_intensity": 19, "raman_active": false, "kinetic_energy": "O 87%", "motion": "stretches Cu–O"}, {"frequency_cm-1": 569, "symmetry": "B2u (∥ b)", "relative_intensity": 39, "raman_active": false, "kinetic_energy": "O 83%, Cu 17%", "motion": "stretches Cu–O"}, {"frequency_cm-1": 620, "symmetry": "B3g", "relative_intensity": null, "raman_active": true, "kinetic_energy": "O 82%, Cu 16%", "motion": "stretches Cu–O"}], "all_absorbing_lines_cm-1": [91, 148, 196, 200, 220, 290, 291, 376, 390, 510, 512, 569, 581], "their_relative_intensities": [1, 1, 2, 5, 0, 12, 20, 100, 16, 15, 19, 39, 4]}, "structure": {"origin_choice": 2, "cell": {"a": 4.046, "b": 10.243, "c": 3.524}, "sites": [["Ca", "2a", 0.25, 0.25, 0.1167], ["Cu", "4e", 0.25, 0.5846, 0.3767], ["O", "2b", 0.25, 0.75, 0.1516], ["O", "4e", 0.25, 0.0844, 0.5912]], "relaxed_in": "r²SCAN", "starting_structure": "a calculated one from the Materials Project"}, "ground_state": {"method": "r²SCAN", "program": "our DFT code", "energy_above_hull_meV_per_atom": 36, "magnetic_order": "antiferromagnetic"}, "notes_on_the_results": {"notes": ["Perturbation theory here doesn't take r²SCAN with spin, so the crystal was relaxed again in PBEsol+U, with a U of 7 eV on Cu. These results are for that crystal, and the structure that is given is the one from which it began. The new cell is 1.9% smaller, and its gap on the k-mesh is 1.49 eV.", "The Born charges, as means over directions and each element's atoms, are 2.52 for Ca, 1.83 for Cu and −2.06 for O.", "The remaining notes are on the crystal's structure and ground state.", "An estimate puts this formula's other structure higher. It rests on a stored DFT result in VASP's r²SCAN, shifted by a fit to the scale of our DFT code's r²SCAN. Only the shift depends on a structure that a learned potential relaxed.", "Without a U, the gap in r²SCAN of a compound with moments on an open d shell can be several times too narrow."]}, "run_times": {"this_property": ["Our DFT code, PBEsol+U single point, 4 runs (24 atoms, spin-polarised): from 7 s (18 k-points, light settings) to 18 s (40 k-points) on 4 vCPUs (AMD EPYC), summing to 46 s.", "Our DFT code, PBEsol+U single point (24 atoms, 144 k-points, spin-polarised): 21 s on 16 vCPUs (AMD EPYC).", "Our DFT code, PBEsol+U search for the lowest filling of the orbitals, 2 runs (24 atoms, 8 k-points, spin-polarised, light settings): 5 to 11 s each on 4 vCPUs (AMD EPYC).", "Our DFT code, PBEsol+U relaxation (24 atoms, 40 k-points, spin-polarised, 10 steps): 3.3 min on 16 vCPUs (Intel Xeon).", "Our DFT code, PBEsol+U single point with band energies, 3 runs (24 atoms, 144 k-points, spin-polarised): from 24 s (bands at 100 k-points) to 46 s (bands at 31 k-points) on 16 vCPUs, summing to 1.7 min.", "Our DFT code, PBEsol+U DFPT Γ-point phonons, permittivity and Born charges with their ground state (24 atoms, 84 k-points, 128-point k-mesh for the field's response in a reduced basis, spin-polarised): 93 min on 16 vCPUs (AMD EPYC).", "Together these used 26 vCPU-hours."]}}